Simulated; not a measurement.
{"formula": "InCrZrS3", "space_group": "Cmcm", "property": "orbital make-up of the electronic states", "method": {"name": "r²SCAN, with Löwdin's projections of the states", "program": "our DFT code", "known_error": "In our tests on 61 crystals, our DFT code and VASP agreed within 0.05 eV on a centre and 1 point on a share nine times in ten, but another choice of orbitals often changes a share by 10 to 60% of itself, and typically moves a centre by 0.1 eV, or by 0.3 for an early metal's d and 0.7 for a metal's p."}, "notes": ["Our DFT code projects the states on free atoms' orbitals, made orthogonal by Löwdin's method, and our own script averages over energy, so counts and shares are approximate.", "A shell's centre is the mean energy of the middle 80% of its filled states, over all its element's atoms, and its marks are the means around their 10% and 90% points. Its count includes its share of the bonds, so a formally empty shell has one too.", "Energies are from the Fermi level, and states are counted down to −17 eV. A shell may have gaps between its marks, so its centre is a mean and needn't be a level. Weight in a distant band can pull a mark far out, and the centre too.", "Densities of states are of both spins, and are converged to about 5%, except beside narrow peaks and in dips. Those at the Fermi level are averaged over about 0.1 eV, so beside a steep edge they take in its tail.", "The rest of the states lies in shells that aren't named, such as most elements' outer s, or in no orbital, as between the atoms. Most metals' empty p shells aren't projected on, so their neighbours' counts and shares take in part of that weight.", "These states are calculated without spin–orbit coupling, which would split In 5p.", "The remaining notes are on the crystal's structure and ground state.", "A non-collinear magnetic order, of which none was calculated, may be lower.", "Without a U, r²SCAN can turn an insulating sulfide or selenide with moments into a metal, as r²SCAN did GaV₄S₈ in our tests, though most such metals had no gap in HSE06 either.", "r²SCAN can give a metal moments that are too large, or that the real one lacks, and can choose the wrong order."], "caution": "The crystal's structure or ground state is in some doubt; see the notes after the results.", "structure": {"cell": {"a": 3.649, "b": 13.657, "c": 10.168}, "sites": [["In", "4c", 0, 0.2729, 0.25], ["Cr", "4c", 0, 0.5979, 0.25], ["Zr", "4a", 0, 0, 0], ["S", "4c", 0, 0.9723, 0.25], ["S", "8f", 0, 0.3681, 0.519]], "relaxed_in": "r²SCAN", "starting_structure": "a calculated one from the Open Quantum Materials Database"}, "values": {"filled_shells": {"In 5s": {"electrons_per_atom": 1.7, "centre_eV": -4.55, "lower_mark_eV": -7.0, "upper_mark_eV": -1.5}, "In 5p": {"electrons_per_atom": 1.2, "centre_eV": null, "lower_mark_eV": null, "upper_mark_eV": -0.7}, "Cr 3d": {"electrons_per_atom": 4.9, "centre_eV": -2.4, "lower_mark_eV": -5.0, "upper_mark_eV": -0.9}, "Zr 4d": {"electrons_per_atom": 2.7, "centre_eV": null, "lower_mark_eV": null, "upper_mark_eV": -1.4}, "S 3p": {"electrons_per_atom": 4.6, "centre_eV": -4.34, "lower_mark_eV": -6.1, "upper_mark_eV": -2.4}}, "states_at_the_fermi_level_per_eV_per_atom": 0.24, "mean_states_per_eV_per_atom_in_ranges_from_the_fermi_level": {"−1.5 to 0 eV": 0.25, "−0.3 to 0 eV": 0.13, "0 to 0.3 eV": 0.48, "0 to 1.5 eV": 0.62}, "shares_at_the_fermi_level_percent": {"Zr 4d": 53, "Cr 3d": 20, "S 3p": 11, "In 5p": 7, "In 5s": 3, "the rest": 5}, "states_at_the_fermi_level_per_eV_per_atom_of_its_element": {"In 5s": 0.05, "In 5p": 0.098, "Cr 3d": 0.3, "Zr 4d": 0.78, "S 3p": 0.052}}, "ground_state": {"method": "r²SCAN", "program": "our DFT code", "energy_above_hull_meV_per_atom": 73, "magnetic_order": "antiferromagnetic"}, "notes_on_the_results": {"notes": ["Part of In 5p lies far down, among the s bands, which pull its lower mark down to −13.2 eV, and can pull its centre too, which comes out at −4.72 eV, so neither is given as a value.", "Part of Zr 4d lies far down, among the s bands, which pull its lower mark down to −11.3 eV, and can pull its centre too, which comes out at −4.73 eV, so neither is given as a value.", "Within 1.5 eV of the Fermi level the density of states, per eV and atom and averaged over about 0.1 eV, is highest (0.93) at the lower end of that range. Within 1.5 eV of the Fermi level it is lowest (0.12) at −0.20 eV.", "The remaining notes are on the crystal's structure and ground state.", "In its magnetic order, a distortion shifts atoms by up to 0.02 Å, which is averaged out in the structure that is given."]}, "run_times": {"this_property": ["Our DFT code, r²SCAN single point with density of states (24 atoms, 100 k-points, 700-point k-mesh for the density of states, spin-polarised): 4.3 min on 16 vCPUs (Intel Xeon)."]}}